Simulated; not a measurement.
{"fragment": "Si(CH3)3(N(CH3)2)", "formula": "SiC5H15N", "face": "W(110)", "about": "Part of a network of reactions for the thermal atomic layer deposition of W on itself. The slab was cut from the crystal at rev-vdW-DF2's lattice (a = 3.172 Å), and is 6.7 Å thick, with its lowest 50% of atoms held. In rev-vdW-DF2's tests of this slab with Cl, CO and an adatom, a finer k-mesh than the energies' moved an energy of adsorption by up to 0.04 eV (2.1%), a wider cell (where the site was the same) by 0.010 eV (0.5%), and more held layers by 0.02 eV (0.8%), where the percentages are of those energies' mean size.", "method": "Plane-wave PAW DFT. rev-vdW-DF2 made the structures and vibrations, from starts that learned potentials proposed, and r²SCAN+rVV10, optB88-vdW and RPBE are single points on those structures. optB88-vdW is close kin to rev-vdW-DF2, so their agreement shows little, and RPBE has no dispersion, so it binds large fragments too weakly. A star marks what is adsorbed. Each fragment is alone in its cell on a clean face, where a film that grows is crowded and rough. Energies are electronic, with no zero-point energy unless they say so. The slab is W64, with its lowest 32 atoms held, in a cell of 1.14 nm² by 25 Å, with a dipole correction. Its k-mesh is 3×3 for structures and 3×3 for energies, which are extrapolated from a Gaussian smearing of 0.2 eV. Each energy had a search for lower electronic states. rev-vdW-DF2's also tested for a magnet, and the other methods have spin only where it found one. Free molecules and solids were relaxed in rev-vdW-DF2 too, in cells and meshes of their own, and each method has one cutoff for them and the slab. Atoms count as bonded within 1.22 times the sum of their covalent radii plus 0.1 Å, and hollows of different stacking aren't told apart. Wavenumbers are with the slab held still, so by the reduced mass the stretch of a bond to one of its atoms is too low, by up to about half where that atom is much the lighter.", "search": "The learned potential PET-MAD relaxed 112 starts, which were made by bringing the free molecule down onto the face, so a form that lies behind a barrier isn't among them. It then tried 96 changes to the lowest. Another learned potential relaxed 144 more starts. DFT relaxed 3 of the proposed structures.", "known_errors": ["Against 9 binding energies of H, O and small molecules on Ru, Rh and Ir, derived from measurements, the mean absolute error was 0.33 eV (29% of the mean size) in rev-vdW-DF2, 0.49 (43%) in r²SCAN+rVV10, 0.33 (29%) in optB88-vdW and 0.29 (25%) in RPBE. In rev-vdW-DF2, all of them were too strong. RPBE's error is mostly that of NH₃ and two alkanes, which it binds too weakly or not at all. In rev-vdW-DF2, 7 differences between them of over 0.2 eV (0.61 on average) were 25% off, and 100% had the right sign. So rev-vdW-DF2 missed our pass mark (0.2 eV and 25%, with differences under 50% off and 85% right in sign). Trends between faces are barely tested. No measured case had a halogen, a precursor or a large ligand, or was on Mo or a compound.", "A random 75 early fragments were searched again, about three times as hard and from another seed. In rev-vdW-DF2 that found a state over 0.1 eV lower (3% of a mean formation energy) in 6 of them, by at most 0.8 eV. The larger ones among them had had about 50 to 65 starts on PET-MAD, where later ones have 112."], "adsorption_energy_eV": {"reaction": "Si(CH3)3(N(CH3)2)(g) → Si(CH3)3(N(CH3)2)*", "rev-vdW-DF2": -1.13, "r²SCAN+rVV10": -1.38, "optB88-vdW": -1.18, "RPBE": 0.46, "range": "1.84 eV, 177% of their mean size (0.25 eV without RPBE)", "signs": "differ, but only by RPBE's"}, "formation_energy_eV": {"reaction": "5 CH4(g) + NH3(g) + SiH4(g) → Si(CH3)3(N(CH3)2)* + 6 H2(g)", "rev-vdW-DF2": 1.08, "r²SCAN+rVV10": 1.1, "optB88-vdW": 0.97, "RPBE": 3.59, "range": "2.62 eV, 155% of their mean size (0.13 eV without RPBE)", "signs": "agree"}, "desorption": {"about": "Whole, by detailed balance with an ideal gas, assuming that every collision sticks with no barrier, on 15 sites a nm². It may react sooner. The adsorbate's atoms vibrate harmonically on a rigid slab, with imaginary modes and those under 50 cm⁻¹ raised to that, which understates the entropy of what is loosely bound.", "°C": [200, 300, 400], "rev-vdW-DF2_zero_point_change_on_adsorbing_eV": -0.0, "free_energy_of_adsorption_at_10_Pa_eV": {"rev-vdW-DF2": [0.29, 0.59, 0.88], "r²SCAN+rVV10": [0.04, 0.33, 0.63], "optB88-vdW": [0.25, 0.54, 0.83]}, "log10_rate_constant_per_s": {"rev-vdW-DF2": [7.0, 9.0, 10.4], "r²SCAN+rVV10": [4.3, 6.8, 8.5], "optB88-vdW": [6.5, 8.6, 10.0], "range": [2.7, 2.2, 1.9]}, "unbound_at_this_structure_or_too_weakly_bound_for_a_rate_in": ["RPBE"]}, "in_rev-vdW-DF2": {"bonded": "N to 1 W", "bonds_to_the_slab_Å": {"N5–W(s)": [2.45]}, "own_bonds_Å": {"C1–N5": 1.49, "N5–C6": 1.49, "N5–Si10": 1.85, "Si10–C11": 1.87, "Si10–C15": 1.89, "Si10–C19": 1.87}, "bader_charge_e": -0.07, "bader_charges_e": {"C1": 0.27, "N5": -1.34, "C6": 0.26, "Si10": 2.83, "C11": -0.75, "C15": -0.7, "C19": -0.75}, "work_function_eV": {"clean": 5.02, "with_it": 3.67}, "d_band_centre_of_the_bonded_atoms_when_clean_eV": 0.0, "largest_move_of_a_slab_atom_Å": 0.15, "wavenumbers_cm-1": "40 45 62 78 82 135 144 161 173 199 204 227 246 254 266 321 331 351 368 448 557 635 650 664 678 741 745 797 827 832 874 984 1039 1081 1105 1182 1233 1237 1248 1345 1359 1367 1371 1383 1395 1400 1405 1415 1419 1445 1453 2746 2755 2812 2817 2908 2911 2942 2946 2948 3009 3015 3017 3021 3024 3027", "poses_and_their_eV_above_it_on_the_structures_mesh": [["N to 1 W", 0.0], ["N to 1 W", 0.05]], "structure_Å": "C1 0.00 0.00 2.94; H2 -0.23 0.20 4.00; H3 -0.08 -1.07 2.73; H4 -0.78 0.54 2.35; N5 1.34 0.52 2.56; C6 1.35 1.96 2.92; H7 1.09 2.11 3.99; H8 0.55 2.49 2.34; H9 2.32 2.42 2.71; Si10 2.60 -0.34 3.61; C11 2.57 -2.19 3.35; H12 3.11 -2.51 2.43; H13 3.12 -2.66 4.18; H14 1.57 -2.63 3.32; C15 2.13 -0.04 5.41; H16 2.13 1.03 5.69; H17 2.90 -0.53 6.03; H18 1.16 -0.47 5.69; C19 4.31 0.38 3.37; H20 4.94 0.03 4.20; H21 4.81 0.03 2.44; H22 4.34 1.48 3.37; W(s) 1.66 0.29 0.15"}, "run_times": ["a search for a fragment's poses with the learned potential PET-MAD (86 atoms): 631 s on 16 vCPUs (Intel Xeon).", "relaxations with a learned potential, and not DFT (86 atoms): 18 s on one shared H100.", "rev-vdW-DF2 relaxation of a slab, 4 runs (64 to 86 atoms): 78 to 1,689 s each on 16 vCPUs (Intel Xeon).", "rev-vdW-DF2 single point on a slab, with a search for lower electronic states, 3 runs (64 to 86 atoms): 122 to 778 s each on 16 vCPUs (AMD EPYC, Intel Xeon).", "r²SCAN+rVV10 single point on a slab, with a search for lower electronic states, 2 runs (64 to 86 atoms): 151 to 197 s each on 16 vCPUs (AMD EPYC).", "optB88-vdW single point on a slab, with a search for lower electronic states, 2 runs (64 to 86 atoms): 45 to 70 s each on 16 vCPUs (AMD EPYC).", "RPBE single point on a slab, with a search for lower electronic states, 2 runs (64 to 86 atoms): 29 to 137 s each on 16 vCPUs (AMD EPYC, Intel Xeon).", "rev-vdW-DF2 force constants of an adsorbate by finite differences in the DFT code, 4 runs (86 atoms): 1,337 to 2,397 s each on 16 vCPUs (AMD EPYC, Intel Xeon)."]}